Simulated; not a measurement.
{"formula": "OsGe2", "space_group": "C2/m", "property": "relaxed structure and ground state", "method": {"name": "AM05", "program": "VASP 6.6.1", "in_general": "The crystal is relaxed with density functional theory in VASP, a plane-wave PAW code, using AM05, a GGA functional, with spin. DFT starts from a learned potential's guess (PET-MAD or PET-OMat) where that lies near the starting structure, and from the starting structure too where the guess goes far. A few collinear magnetic orders are tried wherever a moment survives, and the relaxation keeps the starting symmetry unless such an order lowers it. All this is at 0 K, for perfectly ordered crystals, without zero-point energy, spin–orbit coupling, a Hubbard U or long-range dispersion forces. VASP gives the energies, forces and stresses, and our own optimiser moves the atoms and the cell, with the stress corrected for the finite cutoff."}, "structure": {"cell": {"a": 8.984, "b": 3.078, "c": 7.649, "beta": 119.11}, "sites": [["Os", "4i", 0.1534, 0, 0.1998], ["Ge", "4i", 0.1436, 0, 0.532], ["Ge", "4i", 0.3983, 0, 0.1117]], "relaxed_in": "AM05", "starting_structure": "a calculated one from the Materials Project", "before_relaxation": {"space_group": "C2/m", "cell": {"a": 9.001, "b": 3.114, "c": 7.716, "beta": 119.21}, "sites": [["Os", "4i", 0.1547, 0, 0.2014], ["Ge", "4i", 0.1439, 0, 0.532], ["Ge", "4i", 0.3987, 0, 0.1086]]}}, "values": {"volume_Å3_per_atom": 15.4, "density_g_per_cm3": 12.06, "formation_energy_eV_per_atom": -0.127, "band_gap_eV": 0.0, "magnetic_order": "none"}, "notes_on_the_results": {"notes": ["Relaxed OsGe₂: space group C2/m, 6 atoms in the primitive cell, 15.40 Å³ per atom, 12.06 g/cm³", "Neighbours: Os has 8 Ge at 2.50 to 2.68 Å and 3 Os (1 at 2.96 and 2 at 3.08 Å). Ge1 has 3 Ge (1 at 2.38 and 2 at 2.68 Å) and 3 Os (2 at 2.50 and 1 at 2.58 Å). Ge2 has 5 Os (2 at 2.56, 1 at 2.60 and 2 at 2.68 Å) and 2 Ge at 2.82 Å.", "Formation energy: −0.127 eV per atom, from hcp Os (space group P6_3/mmc) and Ge (space group Fd-3m).", "Magnetism: no moments. No lower state came from starting with parallel spins.", "Band gap (AM05): none, as the valence and conduction bands overlap, by at least 0.24 eV. The density of states at the Fermi level, averaged over about 0.1 eV, is 0.15 per eV per atom."]}, "run_times": {"this_calculation": ["VASP, AM05 single point, 4 runs (6 atoms): from 23 s (240 k-points, light settings) to 58 s (240 k-points, spin-polarised, light settings) on 16 vCPUs, summing to 2.7 min.", "The learned potential PET-OMat, finite-difference Hessian to precondition DFT's relaxation (6 atoms): 9 s on 4 vCPUs (AMD EPYC).", "VASP, AM05 relaxation (6 atoms, 240 k-points, 4 steps): 1.9 min on 16 vCPUs (Intel Xeon).", "VASP, AM05 single point with band energies (6 atoms, 525 k-points, bands at 1,503 k-points): 6.3 min on 16 vCPUs (AMD EPYC).", "Together these used 3.0 vCPU-hours."]}}